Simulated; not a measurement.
{"formula": "Mg2ZnO3", "space_group": "Cmc2_1", "property": "point defect", "of": {"defect": "O vacancy", "site": ["O", "4a", 0, 0.3329, 0.8865]}, "method": {"name": "HSE06 supercell at one k-point, with the atoms held where r²SCAN left them after a search in PBEsol, and corrected for its size", "program": "VASP 6.6.1, with our DFT code for the band gap and the permittivities, and pydefect 0.10.1 for the correction", "known_error": "Seven anion vacancies' levels were 0.5 eV from measured ones on average."}, "notes": ["The remaining notes are on the crystal's structure and ground state.", "The gap in r²SCAN is typically 20 to 30% too narrow, by our tests."], "caution": "Some of these results are doubtful; see the notes after them.", "values": {"host_band_gap_eV": 4.3, "stable_charges": [2, 1, 0], "further_charges_may_be_stable": true, "transition_levels": [{"charges": "+2/+1", "above_valence_band_eV": 2.04, "below_conduction_band_eV": 2.25}, {"charges": "+1/0", "above_valence_band_eV": 2.29, "below_conduction_band_eV": 2.01}]}, "structure": {"cell": {"a": 9.781, "b": 5.645, "c": 5.131}, "sites": [["Mg", "8b", 0.1663, 0.168, 0], ["Zn", "4a", 0, 0.3324, 0.4979], ["O", "4a", 0, 0.3329, 0.8865], ["O", "8b", 0.1677, 0.1648, 0.3856]], "relaxed_in": "r²SCAN", "starting_structure": "a calculated one from the Alexandria database"}, "ground_state": {"method": "r²SCAN", "program": "our DFT code", "energy_above_hull_meV_per_atom": 72, "magnetic_order": "none"}, "notes_on_the_results": {"notes": ["Charges from +2 to 0 were calculated, in a supercell of 72 atoms whose images lie 9.8 Å apart. There, at one mean-value k-point, away from Γ, VASP relaxed seven defect structures with PBEsol, and then, with r²SCAN, the best at each charge that the defect held. A relaxation stops, often at its first step in the second functional, once it is predicted to gain under 4 meV more in the first or 8 meV in the second, and that gain is counted. One that runs out of steps may have up to 50 meV left. The size correction (after Kumagai and Oba) uses a static permittivity of 6.1 to 7.3 by axis. Of two sites it is on the one that is lowest at a charge of +2, by 0.18 eV in PBEsol. Its other charges were started only there, and on another site its levels may differ.", "VASP then ran HSE06 on three of the defect's structures and on the perfect cell, with the atoms held. Those are the states that were stable in r²SCAN or might become so, and the hybrid hasn't tested any other charge. The valence-band top is the perfect cell's highest level, moved by r²SCAN's step from its k-point to the true top, and the gap of 4.3 eV is HSE06's by our DFT code.", "As the Fermi level rises through the gap, the defect's charge goes from +2 to +1, then 0. (+2/+1) lies 2.04 eV above the valence-band top and 2.25 eV below the conduction-band bottom. (+1/0) lies 2.29 eV above the valence-band top and 2.01 eV below the conduction-band bottom. No negative state was found to be stable in the gap.", "Counting from the valence-band top, the study from r²SCAN's energies, in the same gap, has (+2/+1) at 2.00 eV; (+1/0) at 2.27 eV.", "At a charge of +2, its 2 nearest Mg (at first 1.96 Å away) move about 0.35 Å outwards, and its 2 nearest Zn (at first 1.98 Å away) move about 0.45 Å outwards. At a charge of +1, with one unpaired electron and 60% of the atoms' spin on two Zn and five O, its 2 nearest Mg (at first 1.96 Å away) move about 0.1 Å outwards, and its 2 nearest Zn (at first 1.98 Å away) move about 0.1 Å outwards. At a charge of 0, its 2 nearest Mg (at first 1.96 Å away) move by under 0.05 Å on average, and its 2 nearest Zn (at first 1.98 Å away) move about 0.25 Å inwards.", "No run was made at a negative charge, since the search stops where PBEsol shows no level of the defect's own for more electrons, so such a state isn't ruled out.", "HSE06 often makes so wide a gap too narrow, by a few tenths of an eV or, in the widest, by over 2 eV, so levels may lie further from one edge or both than is given, and one just inside the true gap may be missed.", "The remaining notes are on the crystal's structure and ground state.", "Another structure of this formula, one from the Materials Project in space group P-3m1, lies 38 meV per atom below the crystal."]}, "run_times": {"this_property": ["Our DFT code, r²SCAN single point (12 atoms, 72 k-points): 8 s on 4 vCPUs (AMD EPYC).", "Our DFT code, HSE06 single point (12 atoms, 36 k-points): 18 s on 16 vCPUs (AMD EPYC).", "Our DFT code, r²SCAN single point with band energies (12 atoms, 150 k-points, bands at 4 k-points): 12 s on 4 vCPUs (AMD EPYC).", "Our DFT code, r²SCAN DFPT Γ-point phonons, permittivity and Born charges with their ground state (12 atoms, 72 k-points, further k-points of its own for the field's response): 24 s on 16 vCPUs (AMD EPYC).", "pydefect, finite-size charge corrections, 9 runs: 2 to 3 s each on 4 vCPUs (AMD EPYC), summing to 21 s.", "Its runs, timed or not, include those on the perfect crystal, and the semilocal search for the defect's structures."]}}